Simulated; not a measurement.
{"formula": "NiAl3", "space_group": "Pnma", "property": "a calculation that gave no result", "of": {"calculation": "a search for hops corrected by DFT", "settings": {"ion": "Al", "by": "interstitial", "directions": 1}}, "method": {"name": "a search for hops corrected by DFT, for the crystal as relaxed in r²SCAN", "program": "UPET 0.3.1, and the DFT code"}, "structure": {"cell": {"a": 6.587, "b": 7.305, "c": 4.761}, "sites": [["Ni", "4c", 0.1296, 0.25, 0.0558], ["Al", "4c", 0.4902, 0.25, 0.916], ["Al", "8d", 0.1707, 0.5568, 0.8657]], "relaxed_in": "r²SCAN", "starting_structure": "a calculated one from the Materials Project"}, "ground_state": {"method": "r²SCAN", "program": "dft", "energy_above_hull_meV_per_atom": 0, "magnetic_order": "none"}, "notes_on_the_results": {"notes": ["No barrier is given for interstitial Al, since one candidate hop's saddle wasn't reached or wasn't sought, and the learned potential's rough energy halfway along it leaves open that this hop gives a lower path. The search ran in the learned potential PET-MAD, in a supercell of 64 atoms that repeats every 9.8 Å, with the crystal's lattice held. The interstitial is neutral, since the crystal is a metal. As the potential relaxes it in this supercell, without DFT, the interstitial can rest in several forms. Form A is a pair of Al atoms 2.47 Å apart that share one Al1 site. Form B, which is 0.05 eV higher, is a pair of Al atoms 2.42 Å apart that share one Al2 site. Form C, which is 0.09 eV higher, is a pair of Al atoms 2.38 Å apart that share one Al1 site. In r²SCAN, form B is the lowest, and form C is as low and form A is 0.03 eV higher. Energies are counted from the interstitial's lowest form, and the potential's values, in the same supercell, are in brackets. Those, and the lengths of the hops, come from structures that the potential relaxed and DFT didn't. The interstitial's hops calculated in r²SCAN are one from form C to form C, in which 2 atoms move together, by 0.98 and 0.98 Å, with its saddle at 0.04 eV (0.22); one from form B to form C, in which 3 atoms move together, by 1.23, 0.87 and 0.85 Å, at 0.05 eV (0.17). The potential's own energies, on structures that it relaxed and DFT didn't, give 0.22 eV in this supercell. Taken as they stand, DFT's give a path along b at 0.05 eV. That figure fails a check, so it may be far off, and doesn't count as a value. The path also needs 1 other kind of hop, with a lower saddle, which only the potential calculated. In the supercell the potential has 0.22 eV for the saddle that limits its own easiest path, and on the same structures, with no atom moved, a second potential, PET-OMat, has 0.04 eV."]}, "run_times": {"this_calculation": ["The learned potential PET-MAD, relaxations and nudged elastic bands for an interstitial's hops (65 atoms, at least 24 paths, minima and saddles relaxed again with 321 atoms): 29 min on 16 vCPUs (Intel Xeon).", "The learned potential PET-MAD, finite-difference Hessian to precondition DFT's steps, 5 runs (65 atoms): 43 to 48 s each on 4 vCPUs (Intel Xeon), summing to 3.8 min.", "r²SCAN single point, 10 runs (65 atoms, 75 k-points): 56 s to 1.9 min each on 16 vCPUs, summing to 14 min.", "Together these used 12 vCPU-hours."]}}